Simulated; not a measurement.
{"formula": "TiPt2Zn2", "space_group": "Cmmm", "property": "plasma frequency and Fermi velocity", "method": {"name": "r²SCAN", "program": "The DFT code and BoltzTraP2 26.3.1", "known_error": "In our tests on 28 metals, its plasma frequencies missed the measured ones by 13% in the median and were mostly too high, most of all in the magnets Fe and FeSn, at 1.7 and 2.6 times the measured."}, "notes": ["BoltzTraP2 interpolated the bands from 469 irreducible k-points. The sums over the Fermi surface are at 300 K, without spin–orbit coupling. The plasma frequency is Drude's, unscreened. All electrons are taken to have one mean free path λ, which isn't calculated. Correlations that make electrons heavier are left out."], "structure": {"cell": {"a": 3.893, "b": 13.642, "c": 2.749}, "sites": [["Ti", "2a", 0, 0, 0], ["Pt", "4j", 0, 0.3928, 0.5], ["Zn", "4i", 0, 0.1965, 0]], "relaxed_in": "r²SCAN", "starting_structure": "a calculated one from the Alexandria database"}, "values": {"plasma_frequency_eV": 5.31, "rms_fermi_velocity_1e5_m_per_s": 6.3, "resistivity_times_mean_free_path_1e-16_ohm_m2": 11.6, "lowest_plasma_frequency_eV": 3.47, "highest_plasma_frequency_eV": 6.42, "resistivity_times_mean_free_path_along_best_axis_1e-16_ohm_m2": 8.88, "resistivity_times_mean_free_path_along_worst_axis_1e-16_ohm_m2": 27.6}, "ground_state": {"method": "r²SCAN", "program": "dft", "energy_above_hull_meV_per_atom": 95, "magnetic_order": "none"}, "notes_on_the_results": {"notes": ["The plasma frequency is 6.42 eV along a, 5.60 along c and 3.47 along b, with a root mean square of 5.31. On their own k-mesh, these sums have 0.40 states per eV and atom at the Fermi level.", "The resistivity times λ is 8.88 × 10⁻¹⁶ Ω m² along a, 9.03 along c and 27.6 along b, with a harmonic mean of 11.6."]}, "run_times": {"this_property": ["r²SCAN single point with band energies, 3 runs (5 atoms, 560 k-points): from 16 s (bands at 175 k-points) to 19 s (bands at 469 k-points) on 4 vCPUs (Intel Xeon), summing to 53 s.", "BoltzTraP2, band interpolation and Boltzmann transport, 2 runs (5 atoms, 4 bands): 7 s (175 irreducible k-points) and 7 s (469 irreducible k-points) on 4 vCPUs (AMD EPYC).", "Together these used 4.5 vCPU-minutes."]}}